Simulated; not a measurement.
{"material": "AlN with Ge on 18.8% of the cation sites and compensating vacancies on 6.25% of the cation sites, stress-free", "series": ["AlN with 9 X on cation sites and 3 cation vacancies, in a cell of 48 formula units, stress-free: the element X changes", "AlN with 3n Ge on cation sites and n cation vacancies, in a cell of 48 formula units, stress-free: the number n changes", "Wurtzites with 9 Ge on cation sites and 3 cation vacancies, in a cell of 48 formula units, stress-free: the host changes"], "method": "Plane-wave PAW DFT in our DFT code, with static nuclei, in a neutral periodic cell of 48 formula units, Al36Ge9N48. Structures were searched with the learned potential PET-MAD, which also proposed the steps, and relaxed on r²SCAN+rVV10's forces at the k-point (¼, ¼, ¼). Values in r²SCAN, PBEsol and LDA are each relaxed again in that functional, on its own lattice, and HSE06's are single points on the r²SCAN+rVV10 structures. Energies, gaps and charges are taken on four k-points that include Γ, after a search for lower electronic states, which also tries spin in the main method, and in the others if the gap is narrow. A gap is between the last filled and the first empty level there, a defect's included. The smooth cutoff is centred at 570 eV, or 510 eV in HSE06. The cell's size and c/a are free, and it keeps its hexagonal or cubic shape. The cations are in one fixed quasi-random arrangement. Coordinations are Hoppe's effective ones, with their weighted bond lengths. PET-MAD tried each compensating vacancy or guest anion on each site in turn, separately in each stress-free phase. The layered structure is the wurtzite's own cell, relaxed with each column's mean buckling held at zero, so it needn't be a minimum. Rock salt and zinc blende have a quasi-random arrangement of their own. Two cells' levels are lined up by the mean electrostatic potential at their N atoms. There is no vibrational, surface or interface energy.", "known_errors": ["The checks against measurements give mean differences, for r²SCAN+rVV10 unless another method is named. Our marks were set beforehand. A value's is in brackets, and changes between compositions or stresses have to be within 50% of their size, with 80% going the right way.", "The lattice constant a, against AlScN and GaScN films: 0.8% off on 13 values (mark 1%); the changes are 31% off; 9 of 9 go the right way. This met our marks.", "The ratio c/a, against AlScN, AlBN, GaScN and ZnMgO films: 0.9% off on 20 values (mark 1.5%); the changes are 33% off; 12 of 12 go the right way. This met our marks.", "The HSE06 gap, against AlScN, AlBN, AlYN and ZnMgO films: 12% off on 13 values (mark 10%); the changes are 39% off; 7 of 8 go the right way. This missed our marks.", "The dopant's share past which rock salt is lower than wurtzite, against where it first appears in films: 33% off on 4 values (mark 25%). This missed our marks. It's 49% against 35 to 40% in AlScN, 37% against 58% in ZnMgO, and 19% against 30% in AlCrN.", "Other dopants weren't checked, nor the effects of vacancies or strain.", "VASP's r²SCAN+rVV10 differs by 1% on 7 energies (of 339 meV per formula unit on average).", "In undoped crystals, on 33 energies (of 350 meV per formula unit on average), the differences from the RPA are 3% for r²SCAN+rVV10, 5% for r²SCAN, 9% for PBEsol, 6% for LDA and 4% for HSE06.", "A doped cell's stress-free phases are searched twice, the second time harder. So a lower form may remain.", "Another quasi-random arrangement of the dopants changed 36 energies between phases by 5% on average, and 27 meV per formula unit at most."], "energy_over_the_wurtzite_phase_meV_per_formula_unit": {"layered hexagonal (held flat)": {"r²SCAN+rVV10": 224.2, "r²SCAN": 234.7, "PBEsol": 190.3, "LDA": 188.2, "HSE06": 223.4, "methods_agree_on_the_sign": "yes"}, "rock salt": {"r²SCAN+rVV10": 358.7, "r²SCAN": 401.9, "PBEsol": 270.1, "LDA": 258.6, "HSE06": 365.1, "methods_agree_on_the_sign": "yes"}, "zinc blende": {"r²SCAN+rVV10": 55.6, "r²SCAN": 56.3, "PBEsol": 53.0, "LDA": 54.0, "HSE06": 61.2, "methods_agree_on_the_sign": "yes"}}, "lowest_of_these": {"r²SCAN+rVV10": "wurtzite", "r²SCAN": "wurtzite", "PBEsol": "wurtzite", "LDA": "wurtzite", "HSE06": "wurtzite"}, "changes": {"from": "AlN, stress-free", "the layered hexagonal (held flat) phase's energy over the wurtzite phase's, in meV per formula unit": {"r²SCAN+rVV10": 6.8, "r²SCAN": 7.3, "PBEsol": 5.6, "LDA": 7.0, "HSE06": 7.5, "methods_agree_on_the_sign": "yes"}, "the rock salt phase's energy over the wurtzite phase's, in meV per formula unit": {"r²SCAN+rVV10": 57.8, "r²SCAN": 59.7, "PBEsol": 61.4, "LDA": 64.6, "HSE06": 74.7, "methods_agree_on_the_sign": "yes"}, "the zinc blende phase's energy over the wurtzite phase's, in meV per formula unit": {"r²SCAN+rVV10": 7.7, "r²SCAN": 8.0, "PBEsol": 8.5, "LDA": 8.9, "HSE06": 8.9, "methods_agree_on_the_sign": "yes"}, "the wurtzite phase's gap, in eV": {"r²SCAN+rVV10": -1.92, "r²SCAN": -1.94, "PBEsol": -1.75, "LDA": -1.83, "HSE06": -1.81, "methods_agree_on_the_sign": "yes"}, "the wurtzite phase's last filled and first empty levels, in eV": {"HSE06": [1.44, -0.37]}}, "phases": {"wurtzite": {"search": "PET-MAD relaxed 227 starts, of which 219 kept this phase, and r²SCAN+rVV10 refined 12.", "r²SCAN+rVV10": {"a_A": 3.114, "c_A": 5.002, "c_over_a": 1.606, "mean_u": 0.3829, "least_and_most_buckling_of_a_column_A": [0.37, 0.66], "volume_per_cation_site_A3": 20.99, "by_element": {"Al": {"coordination": 3.9, "bond_A": 1.885, "bader_charge_e": 2.5}, "Ge": {"coordination": 3.9, "bond_A": 1.856, "bader_charge_e": 2.09}, "N": {"coordination": 3.7, "bond_A": 1.88, "bader_charge_e": -2.27}}}, "r²SCAN": {"a_A": 3.118, "c_A": 5.01}, "PBEsol": {"a_A": 3.124, "c_A": 5.012}, "LDA": {"a_A": 3.099, "c_A": 4.973}, "gap_eV": {"r²SCAN+rVV10": 2.97, "r²SCAN": 2.96, "PBEsol": 2.36, "LDA": 2.59, "HSE06": 3.82}, "lowest_sites_found": [{"what": "cation vacancy", "bonded_sites": ["N", "N", "N", "N"], "nearest_dopant_A": 3.1, "nearest_vacancy_A": 4.4}, {"what": "cation vacancy", "bonded_sites": ["N", "N", "N", "N"], "nearest_dopant_A": 3.1, "nearest_vacancy_A": 4.4}, {"what": "cation vacancy", "bonded_sites": ["N", "N", "N", "N"], "nearest_dopant_A": 3.1, "nearest_vacancy_A": 5.4}]}, "layered hexagonal (held flat)": {"r²SCAN+rVV10": {"a_A": 3.278, "c_A": 4.23, "c_over_a": 1.29, "mean_u": 0.5, "least_and_most_buckling_of_a_column_A": [0.0, 0.0], "volume_per_cation_site_A3": 19.69, "by_element": {"Al": {"coordination": 4.4, "bond_A": 1.931, "bader_charge_e": 2.53}, "Ge": {"coordination": 4.2, "bond_A": 1.896, "bader_charge_e": 2.15}, "N": {"coordination": 4.1, "bond_A": 1.924, "bader_charge_e": -2.3}}}, "r²SCAN": {"a_A": 3.282, "c_A": 4.239}, "PBEsol": {"a_A": 3.294, "c_A": 4.23}, "LDA": {"a_A": 3.269, "c_A": 4.192}, "gap_eV": {"r²SCAN+rVV10": 2.73, "r²SCAN": 2.72, "PBEsol": 2.15, "LDA": 2.28, "HSE06": 3.55}, "last_filled_and_first_empty_levels'_shifts_from_the_wurtzite_phase_eV": {"HSE06": [0.11, -0.15]}}, "rock salt": {"search": "PET-MAD relaxed 211 starts, of which 211 kept this phase, and r²SCAN+rVV10 refined 18.", "r²SCAN+rVV10": {"a_A": 4.061, "volume_per_cation_site_A3": 16.75, "by_element": {"Al": {"coordination": 5.9, "bond_A": 2.021, "bader_charge_e": 2.54}, "Ge": {"coordination": 5.7, "bond_A": 1.987, "bader_charge_e": 2.19}, "N": {"coordination": 5.5, "bond_A": 2.015, "bader_charge_e": -2.32}}}, "r²SCAN": {"a_A": 4.067}, "PBEsol": {"a_A": 4.074}, "LDA": {"a_A": 4.04}, "gap_eV": {"r²SCAN+rVV10": 3.04, "r²SCAN": 3.03, "PBEsol": 2.38, "LDA": 2.45, "HSE06": 3.81}, "last_filled_and_first_empty_levels'_shifts_from_the_wurtzite_phase_eV": {"HSE06": [-0.37, -0.38]}, "lowest_sites_found": [{"what": "cation vacancy", "bonded_sites": ["N", "N", "N", "N", "N", "N"], "nearest_dopant_A": 2.9, "nearest_vacancy_A": 5.0}, {"what": "cation vacancy", "bonded_sites": ["N", "N", "N", "N", "N", "N"], "nearest_dopant_A": 2.9, "nearest_vacancy_A": 5.0}, {"what": "cation vacancy", "bonded_sites": ["N", "N", "N", "N", "N", "N"], "nearest_dopant_A": 2.9, "nearest_vacancy_A": 5.0}]}, "zinc blende": {"search": "PET-MAD relaxed 211 starts, of which 211 kept this phase, and r²SCAN+rVV10 refined 7.", "r²SCAN+rVV10": {"a_A": 4.38, "volume_per_cation_site_A3": 21.01, "by_element": {"Al": {"coordination": 3.9, "bond_A": 1.885, "bader_charge_e": 2.49}, "Ge": {"coordination": 3.8, "bond_A": 1.859, "bader_charge_e": 2.06}, "N": {"coordination": 3.7, "bond_A": 1.88, "bader_charge_e": -2.26}}}, "r²SCAN": {"a_A": 4.387}, "PBEsol": {"a_A": 4.393}, "LDA": {"a_A": 4.358}, "gap_eV": {"r²SCAN+rVV10": 2.23, "r²SCAN": 2.27, "PBEsol": 1.67, "LDA": 1.68, "HSE06": 2.92}, "last_filled_and_first_empty_levels'_shifts_from_the_wurtzite_phase_eV": {"HSE06": [0.31, -0.59]}, "lowest_sites_found": [{"what": "cation vacancy", "bonded_sites": ["N", "N", "N", "N"], "nearest_dopant_A": 3.1, "nearest_vacancy_A": 4.4}, {"what": "cation vacancy", "bonded_sites": ["N", "N", "N", "N"], "nearest_dopant_A": 3.1, "nearest_vacancy_A": 4.4}, {"what": "cation vacancy", "bonded_sites": ["N", "N", "N", "N"], "nearest_dopant_A": 3.1, "nearest_vacancy_A": 5.4}]}}, "r²SCAN+rVV10_structure_of_the_wurtzite_phase": {"cell_A": [[9.341, 0.0, 0.0], [0.0, 10.786, 0.0], [0.0, 0.0, 10.003]], "fractional_positions": {"Al": "0.0042 0.9982 0.0024; 0.1646 0.2499 0.0027; 0.0012 0.1634 0.2511; 0.1639 0.4165 0.2512; 0.9991 0.0004 0.5004; 0.1640 0.2497 0.5005; 0.9995 0.1645 0.7521; 0.1598 0.4146 0.7522; 0.9989 0.5037 0.9962; 0.0007 0.6679 0.2488; 0.1713 0.9165 0.2459; 0.9934 0.5022 0.5018; 0.1640 0.7488 0.4899; 0.9973 0.6661 0.7548; 0.1651 0.9163 0.7532; 0.5008 0.2488 0.0034; 0.3345 0.1660 0.2485; 0.5005 0.4167 0.2522; 0.5026 0.2510 0.4979; 0.3304 0.1679 0.7522; 0.3290 0.5023 0.9992; 0.4984 0.7486 0.9994; 0.5040 0.7511 0.4977; 0.5014 0.9185 0.7389; 0.8346 0.2498 0.0009; 0.6648 0.1645 0.2512; 0.6660 0.9987 0.4971; 0.8337 0.2503 0.4996; 0.6701 0.1661 0.7482; 0.8332 0.4164 0.7510; 0.6707 0.5044 0.9900; 0.8376 0.7478 0.9970; 0.8321 0.9177 0.2510; 0.8309 0.7496 0.4990; 0.6687 0.6661 0.7522; 0.8336 0.9161 0.7471", "Ge": "0.3281 0.9990 0.0054; 0.3353 0.9991 0.4996; 0.5065 0.4174 0.7529; 0.3327 0.6683 0.2451; 0.3382 0.4959 0.4963; 0.3321 0.6710 0.7566; 0.6686 0.9996 0.0058; 0.8356 0.4159 0.2561; 0.6648 0.6700 0.2552", "N": "0.0009 0.9971 0.1921; 0.1656 0.2527 0.1931; 0.0017 0.1647 0.4411; 0.1668 0.4198 0.4432; 0.0001 0.9988 0.6896; 0.1663 0.2502 0.6907; 0.9987 0.1669 0.9426; 0.1667 0.4151 0.9400; 0.9986 0.5002 0.1894; 0.1688 0.7489 0.2183; 0.9966 0.6661 0.4408; 0.1693 0.9194 0.4424; 0.9998 0.4992 0.6896; 0.1692 0.7481 0.6849; 0.9849 0.6590 0.9343; 0.1693 0.9331 0.9331; 0.3207 0.0092 0.1846; 0.5013 0.2516 0.1904; 0.3325 0.1646 0.4420; 0.4835 0.4075 0.4340; 0.3307 0.0033 0.6907; 0.4993 0.2521 0.6913; 0.3357 0.1689 0.9409; 0.4975 0.4135 0.9428; 0.3301 0.4996 0.1900; 0.4991 0.7302 0.1824; 0.3367 0.6619 0.4412; 0.4969 0.9177 0.4662; 0.3337 0.4990 0.6889; 0.4980 0.7474 0.6903; 0.3487 0.6578 0.9326; 0.4997 0.9199 0.9367; 0.6835 0.0087 0.1837; 0.8332 0.2519 0.1911; 0.6664 0.1663 0.4409; 0.8507 0.4070 0.4341; 0.6692 0.0021 0.6909; 0.8345 0.2495 0.6906; 0.6659 0.1652 0.9389; 0.8343 0.4121 0.9427; 0.6707 0.4995 0.1885; 0.8316 0.7496 0.1891; 0.6663 0.6824 0.4335; 0.8353 0.9184 0.4405; 0.6661 0.4997 0.7156; 0.8318 0.7510 0.6879; 0.6666 0.6732 0.9417; 0.8325 0.9180 0.9383"}}, "run_times": ["one phase's search with PET-MAD, and its r²SCAN+rVV10 relaxations in our DFT code, 6 runs (93 atoms): 293 to 1,888 s each on 8 vCPUs (AMD EPYC).", "one route's r²SCAN+rVV10 relaxations and elastic bands in our DFT code, with starts and steps from PET-MAD (93 atoms): 649 s on 8 vCPUs (AMD EPYC).", "r²SCAN+rVV10 single points in our DFT code, with a search for lower electronic states and Bader charges (93 atoms): 361 s on 8 vCPUs (AMD EPYC).", "the phases, bands and saddle relaxed again in r²SCAN, in our DFT code, with steps from PET-MAD (93 atoms): 343 s on 8 vCPUs (AMD EPYC).", "r²SCAN single points in our DFT code, with a search for lower electronic states (93 atoms): 251 s on 8 vCPUs (Intel Xeon).", "the phases, bands and saddle relaxed again in PBEsol, in our DFT code, with steps from PET-MAD (93 atoms): 328 s on 8 vCPUs (Intel Xeon).", "PBEsol single points in our DFT code, with a search for lower electronic states (93 atoms): 78 s on 8 vCPUs (AMD EPYC).", "the phases, bands and saddle relaxed again in LDA, in our DFT code, with steps from PET-MAD (93 atoms): 352 s on 8 vCPUs (AMD EPYC).", "LDA single points in our DFT code, with a search for lower electronic states (93 atoms): 209 s on 8 vCPUs (Intel Xeon).", "HSE06 single points in our DFT code, with a search for lower electronic states (93 atoms): 597 s on 16 vCPUs (AMD EPYC)."]}